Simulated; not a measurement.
{"formula": "CrRuO4", "space_group": "I4_1md", "property": "Mössbauer parameters", "of": {"nucleus": "99Ru"}, "method": {"name": "r²SCAN", "program": "dft", "known_error": "In our tests its isomer shifts missed 11 measured ones by 0.06 mm/s on average, of a range of 1.9."}, "notes": ["The parameters are for atoms at rest. Velocities are for the γ ray of 89.4 keV. They are calculated without the U, on the structure and in the magnetic order that r²SCAN+U gave. The coupling is eQVzz, for the excited level's tabulated quadrupole moment Q of +231 mb (Stone, IAEA, INDC(NDS)-0833, 2021).", "The hyperfine field rests on the calculated magnetic order, leaves out its orbital and dipolar parts, which can be as large, and isn't given as a value. In our tests on two oxides, with parallel spins, it was 0.9 and 2.9 times the measured one.", "The isomer shift is against Ru metal, from the density at the nucleus by a straight line that is fitted to the measured shifts of 11 sites. Four of those are complex ions, which we calculated in salts of our own choice. We haven't compared this nucleus's calculated couplings with measured ones.", "The gradients are those of the magnetic state, whose order, uneven filling of the orbitals or slight distortion can give a site a gradient or an asymmetry that the structure's symmetry forbids.", "The gradient at Ru depends on how its open d shell is filled, which spin–orbit coupling, left out here, can change. In our tests on four salts of Fe with nearly degenerate d orbitals, the splittings were mostly 1.6 to 3 times too large.", "The remaining notes are on the crystal's structure and ground state.", "r²SCAN+U can choose the wrong magnetic order, or give one to a crystal that really has none."], "caution": "The crystal's structure or ground state is in some doubt; see the notes after the results.", "structure": {"cell": {"a": 6.441, "c": 5.934}, "sites": [["Cr", "4a", 0, 0, 0], ["Ru", "4a", 0, 0, 0.4889], ["O", "8b", 0, 0.1996, 0.2519], ["O", "8b", 0, 0.1925, 0.7469]], "relaxed_in": "r²SCAN+U (U = 1 eV on Cr)", "starting_structure": "a calculated one from the Alexandria database"}, "values": {"sites": {"Ru": {"isomer_shift_mm_per_s": -0.06, "quadrupole_coupling_mm_per_s": 0.24, "Vzz_1e21_V_per_m2": 3.06, "asymmetry": 0.23, "Vzz_axis": "at right angles to c", "contact_hyperfine_field_T": null}}}, "ground_state": {"method": "r²SCAN+U", "program": "dft", "energy_above_hull_meV_per_atom": 0, "magnetic_order": "ferrimagnetic"}, "notes_on_the_results": {"notes": ["At Ru the calculation gives a contact hyperfine field of size 43.3 T.", "By Löwdin's projections, Ru's d orbitals hold 6.03 electrons, and dxy + dx²−y² − (dxz + dyz)/2 − dz² is +0.06, with z along the axis of Vzz. These counts move charge from anions to cations, so they compare only between sites with like neighbours, and to about 0.03 electron. A positive imbalance makes Vzz more positive, but uneven p orbitals, which aren't counted, often outweigh it.", "The remaining notes are on the crystal's structure and ground state.", "The electrons with a U may settle in several states, and this is the lowest that a search found in this cell.", "The crystal comes out as a metal with its U, which suits insulators: a U favours moments, and an order of charges or orbitals that would open a gap can be missed.", "The ground state leaves out spin–orbit coupling, which is strong on Ru, and can change or remove the moments, and with them the order and any gap."]}, "run_times": {"this_property": ["r²SCAN single point (12 atoms, 72 k-points, spin-polarised): 17 s on 4 vCPUs (AMD EPYC).", "r²SCAN single point, 2 runs (12 atoms, 9×9×9 k-mesh, spin-polarised): 24 to 33 s each on 16 vCPUs (AMD EPYC).", "r²SCAN single point with electric field gradients, 2 runs (12 atoms, spin-polarised): 24 s (9×9×9 k-mesh) and 45 s (1,536 k-points) on 16 vCPUs (AMD EPYC).", "Together these used 35 vCPU-minutes."]}}